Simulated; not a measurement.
{"formula": "ZnAl2Te4", "space_group": "I-4", "property": "second-order optical susceptibility", "method": {"name": "r²SCAN perturbation theory to third order, for the electrons at low frequency with the ions held, on the structure from r²SCAN+rVV10", "program": "The DFT code, with our own scripts for the figures over directions", "known_error": "In our tests on 17 crystals with gaps over 1.5 eV in r²SCAN, a main entry was typically 15% from the one measured with infrared light and at worst 3 times it, in NaNO₂, and small entries were far rougher."}, "notes": ["The response has local fields but no excitons, and keeps r²SCAN's own gap, which is about 2.1 eV on its k-mesh, though a mesh can miss the band edges.", "d is half of χ⁽²⁾, in Voigt's notation with x, y and z along a, b and c. Symmetry, and Kleinman's at low frequency, gives the entries that aren't listed, and all change sign in the inverted crystal.", "A powder's d is Kurtz and Perry's root mean square over orientations, which ignores phase matching. The largest d is a size, without its sign.", "The values leave out spin–orbit coupling.", "The remaining notes are on the crystal's structure and ground state.", "The gap in r²SCAN+rVV10 is typically 20 to 30% too narrow, by our tests.", "With spin–orbit coupling a gap in r²SCAN+rVV10 is usually too narrow, so it needn't be nearer the real one than the gap without."], "values": {"powder_d_pm_per_V": 34.2, "largest_d_with_pump_and_harmonic_polarised_alike_pm_per_V": 46.7, "light_polarised_for_that_d": "at θ = 55° from z and φ = −41° from x", "d_pm_per_V": {"d14": 40.1, "d31": -4.95}, "refractive_indices_for_light_polarised": {"across c": 2.716, "along c": 2.722}, "miller_ratio_pm_per_V": 0.131}, "structure": {"cell": {"a": 6, "c": 11.829}, "sites": [["Zn", "2a", 0, 0, 0], ["Al", "2b", 0, 0, 0.5], ["Al", "2c", 0, 0.5, 0.25], ["Te", "8g", 0.2349, 0.2617, 0.6328]], "relaxed_in": "r²SCAN+rVV10", "starting_structure": "a calculated one from the Materials Project"}, "ground_state": {"method": "r²SCAN+rVV10", "program": "dft", "energy_above_hull_meV_per_atom": 0, "magnetic_order": "none"}, "notes_on_the_results": {"notes": ["Miller's ratio is the powder's d over the cube of the mean linear susceptibility. The run bounds its own numerical error at 0.01 pm/V in an entry of d."]}, "run_times": {"this_property": ["r²SCAN DFPT Raman tensors and χ⁽²⁾ with their ground state (7 atoms, 4×4×4 k-mesh, 6×6×6 k-mesh for the density and further k-points of its own for the field's response): 11 s on one H100 GPU."]}}